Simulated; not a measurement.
{"title": "Diffusion of Hf through TaC, by Ta vacancies", "series": ["Guests in TaC, on the Ta site", "Hf in conducting carbides, on a metal's site"], "method": "Plane-wave PAW DFT in our DFT code, in a neutral periodic cell of the ideal crystal, of fixed size, at 0 K, with no zero-point energy or spin–orbit coupling. The learned potential PET-OMat-S 1.0 proposed starting structures, and gives none of the values. r²SCAN relaxed them with quicker settings: a 2×2×2 k-mesh, a smearing of 0.2 eV, coarser grids, larger cores for a host's late metals, and plane waves that fade out around 390 eV. r²SCAN's energies are single points at those structures, on a 5×5×5 mesh (interpolated from a coarser one) with that cutoff at 390 eV and a search for lower electronic and magnetic states, and are extrapolated from a smearing of 0.1 eV to none. PBEsol, RPBE and optB86b-vdW gave single points on the coarse mesh, with spin only where r²SCAN has moments and with those structures stretched to each one's own lattice, and take r²SCAN's correction for the mesh. Tantalum has 13 valence electrons.", "search": "The potential found 19 forms and tried 109 paths between them. r²SCAN then made 15 relaxations, screened the saddles that could matter by single points, and made 2 climbing-image elastic bands, from bent starts. No saddle's vibrations were calculated. The search allows one vacancy, within 5.7 Å of the guest, and at most one host atom on a wrong site, so it leaves out clusters of vacancies. This is diffusion through the perfect lattice, while in a real film grain boundaries are often much faster.", "definitions": "The migration barrier is the highest saddle of the lowest path found on which the guest can travel without end, over the defect's lowest form. The pair has to travel as a whole, so the vacancy must also get round the guest, or leave it and come back. A binding energy is positive where the two attract. The activation energies are the highest saddle over the lone guest on its site, with and without the cost of making the vacancy, and hold at low temperature while few guests are paired. But where a vacancy costs less than the binding energy, most guests on these sites are paired in equilibrium, so the one with equilibrium vacancies counts from the pair, and equals the migration barrier. Clusters aren't allowed for. A guest that prefers another sort of site has to pay that difference too. A removed host atom goes to a reservoir at either of two limits. Each is where the host meets that pure element (body-centred cubic Ta; diamond) or, if that comes first, where the other element's vacancies cost nothing. Each method has its own limits, which are named as in r²SCAN. These are outer bounds, which ignore antisites, the host's other compounds and any that the guest would form. A relaxation volume is by how much the defect would swell a free crystal, and directions are on the conventional cell's three axes.", "known_errors": "Against measurements, the main method's activation energies with equilibrium vacancies, taken at a pure element's chemical potential or midway between the two and not at these records' narrower limits, were 51% off on average (2.25 eV, and at worst 101% too high, for Mo in MoSi₂) for 10 cases in TiC, ZrC, NbC, NiAl, MoSi₂, TiSi₂, CoSi₂ and TiN, and 9 were too high. That misses our mark for the values. The other functionals erred alike. The cell's size and the search's limits explain a part. The rest, which wasn't tested, is probably that real samples are off stoichiometry, and diffuse by clusters of defects or along boundaries. So diffusion in a real film may be many decades faster. The barrier wasn't checked apart from the other terms. In tests, a final mesh 1.6 times as dense moved 9 barriers by 0.01 eV on average (0.4% of their size, and 0.03 eV at most), and 21 vacancies' formation energies by 0.03 eV on average (1.4% of their size, and 0.13 eV at most). Cells of twice the size moved 14 barriers by 0.09 eV on average (3.0% of their size, and 0.39 eV at most), and 12 vacancies' formation energies by 0.07 eV on average (2.3% of their size, and 0.29 eV at most). VASP in our DFT code's place moved 7 barriers by 0.01 eV on average (0.3% of their size, and 0.02 eV at most), and 4 vacancies' formation energies by 0.01 eV on average (0.3% of their size, and 0.02 eV at most). The search can miss a lower path or form. Of 53 routes that a test searched again, twice as hard and with other potentials, 4 ended with a saddle or a resting form over 0.1 eV lower, and 2 with one that much higher, by up to 23% of the barrier. Binding energies are less sure in proportion. The denser mesh moved 7 of them by 0.03 eV on average (9% of their size, and 0.06 eV at most), and the larger cells moved 10 by 0.04 eV (10%, and 0.14 eV at most).", "host": {"name": "TaC", "structure": "rock salt", "space_group": "Fm-3m (225)", "r²SCAN lattice constants, Å": [4.462, 4.462, 4.462], "r²SCAN bulk modulus, GPa": 336, "supercell": "128 sites, at least 12.62 Å from their images", "formation energy, eV per atom": {"r²SCAN": -0.74, "PBEsol": -0.68, "RPBE": -0.65, "optB86b-vdW": -0.7}, "r²SCAN mean Bader charges, e": {"Ta": 2.01, "C": -2.01}, "r²SCAN chemical potentials, in eV from the pure elements'": {"Ta-rich (where C vacancies cost nothing)": {"Ta": -0.85, "C": -0.63}, "C-rich": {"Ta": -1.48, "C": 0.0}}}, "values": {"migration barrier, eV": {"r²SCAN": 5.55, "PBEsol": 5.72, "RPBE": 5.34, "optB86b-vdW": 5.55}, "vacancy's formation energy, eV": {"against pure Ta": {"r²SCAN": 3.47, "PBEsol": 4.17, "RPBE": 3.37, "optB86b-vdW": 3.87}, "Ta-rich (where C vacancies cost nothing)": {"r²SCAN": 2.62, "PBEsol": 3.23, "RPBE": 2.48, "optB86b-vdW": 3.07}, "C-rich": {"r²SCAN": 1.99, "PBEsol": 2.81, "RPBE": 2.07, "optB86b-vdW": 2.47}}, "activation energy with equilibrium vacancies, eV": {"Ta-rich (where C vacancies cost nothing)": {"r²SCAN": 8.2, "PBEsol": 8.99, "RPBE": 7.85, "optB86b-vdW": 8.65}, "C-rich": {"r²SCAN": 7.57, "PBEsol": 8.56, "RPBE": 7.43, "optB86b-vdW": 8.05}}, "binding energy of the lowest pair, eV": {"r²SCAN": -0.03, "PBEsol": -0.03, "RPBE": -0.03, "optB86b-vdW": -0.03}, "activation energy at a fixed concentration of vacancies, eV": {"r²SCAN": 5.57, "PBEsol": 5.76, "RPBE": 5.37, "optB86b-vdW": 5.58}, "r²SCAN binding energy of a pair 5.46 Å apart, eV": -0.03, "the path's highest hop that moves the guest": {"in which": "the guest moves 3.05 Å", "its top over the lowest pair, eV": {"r²SCAN": 5.55, "PBEsol": 5.68, "RPBE": 5.34, "optB86b-vdW": 5.55}}, "directions": "That barrier is for travel in all three dimensions.", "agreement": "r²SCAN, PBEsol, RPBE and optB86b-vdW put the migration barrier from 5.34 to 5.72 eV, a spread of 7% of r²SCAN's value."}, "rates": {"about": "Each is log₁₀ of a rate in s⁻¹, as ν exp(−E/kT) with that functional's energy. ν is 3.9 THz, the frequency in a sine-shaped well of the limiting hop's r²SCAN height, length and mass. That leaves out the entropy and the number of equivalent hops, which can add two or more decades, and an error of 0.1 eV is 0.75 decades at 400 °C.", "one pair's passages over the highest saddle": {"100 °C": {"r²SCAN": -62.3, "PBEsol": -64.7, "RPBE": -59.5, "optB86b-vdW": -62.3}, "400 °C": {"r²SCAN": -28.9, "PBEsol": -30.3, "RPBE": -27.4, "optB86b-vdW": -28.9}, "800 °C": {"r²SCAN": -13.5, "PBEsol": -14.3, "RPBE": -12.5, "optB86b-vdW": -13.5}}}, "the lowest form, in r²SCAN": {"form": "The guest is on a site of Ta, 0.01 Å from its centre. Empty site: Ta (5.5 Å from the guest).", "guest's nearest atoms' distances, Å": {"C": [2.26, 2.26, 2.26, 2.26, 2.27, 2.27]}, "guest's Bader charge, e": 2.04, "guest's Bader volume, Å³": 10.4, "guest's moment, μB": 0.0, "relaxation volume, Å³": 0.0, "atoms around the guest (x y z from it, Å)": "C 0.00 0.00 2.26; C 0.00 2.26 0.00; C 2.26 0.00 0.00; C -0.01 -0.01 -2.26; C 0.00 -2.27 -0.01; C -2.27 0.00 -0.01; Ta -2.24 0.00 2.24; Ta -0.01 -2.24 2.24; Ta 2.24 2.24 -0.06; Ta -2.24 2.23 -0.01; Ta 2.23 -2.24 -0.01; Ta -2.24 -2.24 -0.01; Ta 0.00 2.23 -2.25; Ta 2.24 0.00 -2.25; Ta -2.24 0.00 -2.25; Ta 0.00 -2.24 -2.25; Ta 2.22 0.05 2.28; Ta 0.05 2.22 2.28"}, "the highest saddle, in r²SCAN": {"on a hop in which": "the guest moves 3.05 Å", "guest's nearest atoms' distances, Å": {"C": [2.0, 2.0, 2.56, 2.57]}, "guest's Bader charge, e": 1.99, "guest's Bader volume, Å³": 11.9, "guest's moment, μB": 0.0, "relaxation volume, Å³": 6.0, "atoms around the guest (x y z from it, Å)": "C -0.07 1.42 -1.41; C -0.07 -1.42 1.42; C 2.08 -1.05 -1.05; C 2.08 1.06 1.06; C -2.20 1.07 1.07; C -2.21 -1.07 -1.07; Ta 2.27 1.20 -1.20; Ta 2.27 -1.20 1.20; Ta -2.36 1.18 -1.17; Ta -2.36 -1.17 1.18"}, "path": {"about": "Energies here are r²SCAN's with the quicker settings, over form A, which is the lowest with the final ones. These hops can be repeated without end, and each round advances the guest by 1.58 Å along [1 -1 0] on average.", "forms": {"A": {"energy, eV": 0.0, "form": "The guest is on a site of Ta, 0.01 Å from its centre. Empty site: Ta (5.5 Å from the guest)."}, "B": {"energy, eV": 0.15, "form": "The guest is on a site of Ta, 0.05 Å from its centre. Empty site: Ta (3.1 Å from the guest)."}}, "hops": [{"from": "A", "to": "B", "in which": "an atom of Ta moves 2.99 Å", "top, eV": 5.23}, {"from": "B", "to": "B", "in which": "the guest moves 3.05 Å", "top, eV": 5.33}, {"from": "B", "to": "A", "in which": "an atom of Ta moves 2.99 Å", "top, eV": 5.23}]}, "run_times": ["r²SCAN relaxation of the perfect supercell, in our DFT code (128 atoms): 65 s on 16 vCPUs (AMD EPYC).", "r²SCAN single points at the full cutoff, on the fine mesh with a search for lower electronic states, and on the coarse mesh, in our DFT code, 2 runs (127 to 128 atoms): 639 to 924 s each on 16 vCPUs (AMD EPYC).", "single points in PBEsol, RPBE, optB86b-vdW, in our DFT code, 2 runs (127 to 128 atoms): 100 to 162 s each on 8 vCPUs (AMD EPYC).", "relaxations of a reference crystal or molecule in each functional, in our DFT code, 8 runs (1 to 8 atoms): 4 to 14 s each on 8 vCPUs (AMD EPYC).", "a search for forms and paths with the learned potential PET-OMat-S 1.0, which only proposes structures (127 atoms): 1,307 s on 8 vCPUs (AMD EPYC).", "a stretch of the search for the lowest path, which is many r²SCAN relaxations and elastic bands, in our DFT code (127 atoms): 104 s on one H100.", "r²SCAN single points at the full cutoff, on the fine mesh with a search for lower electronic states, and on the coarse mesh, in our DFT code, 4 runs (127 to 128 atoms): 27 to 37 s each on one H100.", "single points in PBEsol, RPBE, optB86b-vdW, in our DFT code, 2 runs (127 to 128 atoms): 12 to 22 s each on one H100.", "a search for single sites' forms with the learned potential PET-OMat-S 1.0, which only proposes structures, 2 runs (127 to 128 atoms): 54 to 352 s each on 4 vCPUs (Intel Xeon).", "r²SCAN relaxations of one site, in our DFT code, 2 runs (127 to 128 atoms): 70 to 320 s each on 8 vCPUs (AMD EPYC)."]}